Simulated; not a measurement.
{"formula": "NaSrYCl6", "space_group": "P-31c", "property": "orbital make-up of the electronic states", "method": {"name": "r²SCAN+rVV10, with Löwdin's projections of the states", "program": "our DFT code", "known_error": "In our tests on 61 crystals, our DFT code and VASP agreed within 0.05 eV on a centre and 1 point on a share nine times in ten, but another choice of orbitals often changes a share by 10 to 60% of itself, and typically moves a centre by 0.1 eV, or by 0.3 for an early metal's d and 0.7 for a metal's p."}, "notes": ["Our DFT code projects the states on free atoms' orbitals, made orthogonal by Löwdin's method, and our own script averages over energy, so counts and shares are approximate.", "A shell's centre is the mean energy of the middle 80% of its filled states, over all its element's atoms, and its marks are the means around their 10% and 90% points. Its count includes its share of the bonds, so a formally empty shell has one too.", "Energies are from the valence-band top, and states are counted down to −17 eV. A shell may have gaps between its marks, so its centre is a mean and needn't be a level. Weight in a distant band can pull a mark far out, and the centre too.", "The shares of the highest filled and the lowest empty state are means over any states that are degenerate with them. Those within 0.3 eV can differ, since a flatter band nearby can outweigh that state.", "The rest of the states lies in shells that aren't named, such as most elements' outer s, or in no orbital, as between the atoms. Most metals' empty p shells aren't projected on, so their neighbours' counts and shares take in part of that weight.", "The empty d shell of Sr is projected on for the shares, and not for the counts.", "The d shells of Sr and Y are wide enough to take in part of the neighbours' states, so their weight in the filled states can be too high.", "The remaining notes are on the crystal's structure and ground state.", "The gap of a halide in r²SCAN+rVV10 is typically 25 to 35% too narrow, by our tests."], "structure": {"cell": {"a": 7.099, "c": 11.734}, "sites": [["Na", "2b", 0, 0, 0], ["Sr", "2c", "1/3", "2/3", 0.25], ["Y", "2d", "2/3", "1/3", 0.25], ["Cl", "12i", 0.0263, 0.3561, 0.6245]], "relaxed_in": "r²SCAN+rVV10", "starting_structure": "a calculated one from the Alexandria database"}, "values": {"filled_shells": {"Y 4d": {"electrons_per_atom": 1.6, "centre_eV": null, "lower_mark_eV": null, "upper_mark_eV": -1.1}, "Cl 3p": {"electrons_per_atom": 5.6, "centre_eV": -1.21, "lower_mark_eV": -2.1, "upper_mark_eV": -0.3}}, "shares_within_0.3_eV_of_the_valence_band_top_percent": {"Cl 3p": 98, "Sr 4d": 1, "the rest": 1}, "shares_within_0.3_eV_of_the_conduction_band_bottom_percent": {"Y 4d": 73, "Cl 3p": 10, "Sr 4d": 9, "the rest": 8}, "shares_of_the_highest_filled_state_percent": {"Cl 3p": 99, "the rest": 1}, "shares_of_the_lowest_empty_state_percent": {"Y 4d": 67, "Sr 4d": 15, "Cl 3p": 8, "the rest": 10}}, "ground_state": {"method": "r²SCAN+rVV10", "program": "our DFT code", "energy_above_hull_meV_per_atom": 37, "magnetic_order": "none"}, "notes_on_the_results": {"notes": ["Part of Y 4d lies far down, among the s bands, which pull its lower mark down to −13.3 eV, and can pull its centre too, which comes out at −3.28 eV, so neither is given as a value."]}, "run_times": {"this_property": ["Our DFT code, r²SCAN+rVV10 single point with density of states, 2 runs (18 atoms, 48 k-points, 405-point k-mesh for the density of states): 12 to 27 s each on 16 vCPUs.", "Of these, the runs added for the analysis of the shells (methods run: r²SCAN+rVV10) used 7.2 vCPU-minutes.", "Of these, the runs added for the analysis of the band edges (methods run: r²SCAN+rVV10) used 3.2 vCPU-minutes.", "A calculation may also rest on runs that weren't added for it."]}}